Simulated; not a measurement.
{"title": "Dissociative adsorption, on bare AlN(10-10): SiH₃(NiPr₂) dissociates at its bond to NiPr₂", "sort": "dissociative adsorption", "process": "Steps of this sort occur in chemical vapour and atomic layer deposition. These molecules and this surface are one of many combinations that were calculated for comparison, and need not be a working process.", "equation": "SiH₃(NiPr₂) → SiH₃* + NiPr₂*", "notation": "A star marks what is bound to the surface. NiPr₂ is diisopropylamido.", "surface": "bare AlN(10-10)", "molecules": ["SiH₃(NiPr₂), (diisopropylamino)silane (DIPAS)"], "series": [{"series": "on several surfaces: SiH₃(NiPr₂) dissociates at its bond to NiPr₂", "what_changes": "the surface", "here": "bare AlN(10-10)"}], "method": {"slab": "The slab was cut from the bulk crystal, with 4 bilayers and a bare, relaxed back. The lowest 2 are held. The cell has r²SCAN+rVV10's own lattice constants. For this record DFT relaxed all but the 48 held atoms of the slab's 96 (Al₄₈N₄₈), in a periodic cell of 10.56 by 9.95 Å at 118° (0.93 nm²) that is 27.5 Å high.", "dft": "Plane-wave PAW DFT in our DFT code, with a cutoff of 510 eV (around which the plane waves fade out), the Γ point alone, Gaussian smearing of 0.01 eV and a dipole correction. Each gas is one molecule in a box, at the same cutoff. Structures were converged on r²SCAN+rVV10's own forces, to 0.03 eV/Å unless a doubt says otherwise, by our optimiser, in which a learned potential only chooses the next point. Each energy is then a single point with a search for lower electronic states, magnetic ones included. The values in HSE06-D3(BJ), rev-vdW-DF2, RPBE and ωB97M-V are such single points on r²SCAN+rVV10's structures, and not those methods' own minima or saddles. RPBE has no dispersion term, so can put a state that dispersion binds, as it does a large adsorbed molecule, far too high.", "search": "Paths were searched with the potential PET-MAD (PET-MAD-S 1.6, learned from r²SCAN without spin), with D3(BJ) added. From 3 choices of reacting atoms it relaxed 315 poses with the bonds half made, tried to climb from 59 of them to saddles, and drove the bonds from 30 other starts, and found 12 paths, repeats included. The choices were of these sorts: with the molecule's Si brought to an N atom bonded to three Al, and its N to an Al atom bonded to three N, across the bond between those; with the molecule's Si brought to an N atom bonded to three Al, and its N to an Al atom bonded to three N; with the molecule's Si brought to an N atom bonded to four Al, and its N to an Al atom bonded to three N, across the bond between those. A second learned potential made 162 further searches for saddles and relaxed 200 poses of the adsorbed gas. The path that is given began as the second potential's proposal. 4 of the lowest paths were then tried in DFT. The record gives one that runs downhill from the gas if there is one, and otherwise the lowest, preferring those without side reactions. Each saddle has a negative curvature in DFT, and was followed down on both sides. A lower path, or another reaction altogether, may exist. Any barrier between the gas and the path's start wasn't searched for in DFT.", "zero_point_terms": "They are harmonic, from the vibrations of 17 atoms at and around the reacting bonds, with all the others held. Each is for r²SCAN+rVV10's own states, and needn't suit a method whose value is between others. None is given for a value whose free molecule isn't wholly among those atoms.", "warnings": "The optimiser's points go through the program's interface for dynamics, which can warn of a trajectory's energy whenever the search jumps to an unrelated structure. A real change of electronic state at a given structure shows against its single point, and is then listed as a doubt."}, "known_errors": ["This sort of step missed our check against measurements. Against 2 measured activation energies of water's and methanol's sticking on Si(001), with zero-point terms added, r²SCAN+rVV10 was off by 0.45 eV on average (123% of their mean size), and too low in each. On the same structures the error was 0.27 eV (74%) in HSE06-D3(BJ), 0.33 eV (92%) in rev-vdW-DF2, 0.15 eV (40%) in RPBE. An apparent activation energy of sticking is only a rough measure of the saddle's energy from the gas. No precursor was checked.", "In 97 random steps of this kind, searched with one potential, a second search with twice the tries found a path more than 0.1 eV lower, or one with no barrier, in 16, where barriers averaged 0.9 eV. Three slower ones hadn't ended, and neither search can find a mechanism that wasn't among its routes.", "On our structures, mostly of non-metals, VASP's single points repeated 133 of r²SCAN+rVV10's barriers to 0.008 eV on average (1% of their mean size), and 159 reaction energies to 0.012 eV (1%). A finer k-mesh moved such values by under 0.01 eV on average (under 1%), and by 0.17 eV at most.", "Energies are electronic ones, extrapolated to no smearing, with no zero-point, thermal or entropy terms and no spin–orbit coupling. They hold for this slab and coverage, and the slab's size wasn't varied for this case."], "doubts": ["Some of these results are doubtful; see the notes after them."], "reacting_bonds": {"site_and_mechanism": "with the molecule's Si brought to an N atom bonded to three Al, and its N to an Al atom bonded to three N", "bonds_to_form": ["Si97–N93", "N104–Al88"], "bonds_to_break": ["Si97–N104"]}, "outcome": "Three saddles were found on the path.", "values": [{"quantity": "barrier", "definition": "The energy of saddle 1 less that of the path's start. It's the path's largest rise from a minimum to a later saddle.", "eV": {"r²SCAN+rVV10": 0.54, "HSE06-D3(BJ)": 0.54, "rev-vdW-DF2": 0.47, "RPBE": 0.45, "ωB97M-V": 0.61}, "agreement": "The slab's 4 methods with dispersion span 0.14 eV, or 26% of r²SCAN+rVV10's value.", "zero_point_term_to_add_eV": {"r²SCAN+rVV10": 0.0}}, {"quantity": "saddle's energy from the gas", "definition": "The energy of saddle 1 less that of the reactants apart. It's negative where the saddle lies below the gas's level.", "eV": {"r²SCAN+rVV10": -1.09, "HSE06-D3(BJ)": -1.36, "rev-vdW-DF2": -0.96, "RPBE": 0.68, "ωB97M-V": -1.19}, "agreement": "The slab's 4 methods with dispersion agree on the sign, and span 0.40 eV, or 37% of r²SCAN+rVV10's value. RPBE, without dispersion, has the opposite sign to r²SCAN+rVV10."}, {"quantity": "reverse barrier", "definition": "The energy of saddle 1 less that of the path's end. It's the largest such rise on the way back from the path's end.", "eV": {"r²SCAN+rVV10": 1.15, "HSE06-D3(BJ)": 1.19, "rev-vdW-DF2": 1.04, "RPBE": 1.05, "ωB97M-V": 1.15}, "agreement": "The slab's 4 methods with dispersion span 0.15 eV, or 13% of r²SCAN+rVV10's value.", "zero_point_term_to_add_eV": {"r²SCAN+rVV10": 0.01}}, {"quantity": "largest rise", "definition": "Each method's own largest rise from one state to a later one, between the reactants and the products, among the states that it calculated. In r²SCAN+rVV10 it's from the path's start to saddle 1.", "eV": {"r²SCAN+rVV10": 0.54, "HSE06-D3(BJ)": 0.54, "rev-vdW-DF2": 0.47, "RPBE": 0.68, "ωB97M-V": 0.61}, "agreement": "The slab's 4 methods with dispersion span 0.14 eV, or 26% of r²SCAN+rVV10's value.", "zero_point_term_to_add_eV": {"r²SCAN+rVV10": 0.0}}, {"quantity": "adsorption energy", "definition": "The energy of the path's start less that of the reactants apart. It's negative where the gas binds, before it reacts. Only places near the reacting sites were searched.", "eV": {"r²SCAN+rVV10": -1.64, "HSE06-D3(BJ)": -1.91, "rev-vdW-DF2": -1.43, "RPBE": 0.23, "ωB97M-V": -1.79}, "agreement": "The slab's 4 methods with dispersion agree on the sign, and span 0.48 eV, or 29% of r²SCAN+rVV10's value. RPBE, without dispersion, has the opposite sign to r²SCAN+rVV10."}, {"quantity": "reaction energy", "definition": "The energy of the path's end less that of the reactants apart. It's negative where the step releases energy. The product is the minimum in which this path ends, and may not be the lowest.", "eV": {"r²SCAN+rVV10": -2.25, "HSE06-D3(BJ)": -2.55, "rev-vdW-DF2": -2.0, "RPBE": -0.37, "ωB97M-V": -2.34}, "agreement": "The slab's 4 methods with dispersion agree on the sign, and span 0.55 eV, or 24% of r²SCAN+rVV10's value. RPBE, without dispersion, has the same sign as r²SCAN+rVV10."}, {"quantity": "reaction energy to the lowest product found", "definition": "The same equation's energy, to the lowest product of a separate search over sites and conformers, which a learned potential proposed and DFT relaxed. No path to that product was calculated. This case's series take this value. Its route or site, before it relaxed: with the molecule's Si brought to an N atom bonded to three Al, and its N to an Al atom bonded to three N, across the bond between those. In it Al87 is bonded to N83, N81, N104 and N93; N93 is bonded to Si97, Al76, Al78 and Al87; Si97 is bonded to H98, H99, H100 and N93; N104 is bonded to C102, C105 and Al87.", "eV": {"r²SCAN+rVV10": -3.14, "HSE06-D3(BJ)": -3.5, "rev-vdW-DF2": -2.79, "RPBE": -1.1, "ωB97M-V": -3.22}, "agreement": "The slab's 4 methods with dispersion agree on the sign, and span 0.71 eV, or 23% of r²SCAN+rVV10's value. RPBE, without dispersion, has the same sign as r²SCAN+rVV10."}], "rate_constants": {"about": "log₁₀ of rates in s⁻¹ over one saddle at one site, by harmonic transition-state theory. Each takes its method's energies, and r²SCAN+rVV10's quantum vibrations of the atoms that the zero-point terms cover, with those under 50 cm⁻¹ raised to that. The spread is that of the methods with dispersion. It isn't the whole error, since tunnelling, other paths, anharmonic motion and the other atoms' entropy are left out. None is given where a barrier is too low for the theory, or from a molecule that the method binds by under 3kT. They haven't been checked against measurements, and aren't rates of growth or etching.", "tables": [{"of": "From the path's start over saddle 1. The molecule can desorb instead, so this doesn't rank gases by how readily they react.", "rates": [{"celsius": 100, "log10_per_second": {"r²SCAN+rVV10": 5.0, "HSE06-D3(BJ)": 5.0, "rev-vdW-DF2": 6.0, "RPBE": null, "ωB97M-V": 4.2}, "spread_in_decades": 1.8}, {"celsius": 200, "log10_per_second": {"r²SCAN+rVV10": 6.6, "HSE06-D3(BJ)": 6.6, "rev-vdW-DF2": 7.3, "RPBE": null, "ωB97M-V": 5.9}, "spread_in_decades": 1.4}, {"celsius": 300, "log10_per_second": {"r²SCAN+rVV10": 7.6, "HSE06-D3(BJ)": 7.6, "rev-vdW-DF2": 8.2, "RPBE": null, "ωB97M-V": 7.1}, "spread_in_decades": 1.1}, {"celsius": 400, "log10_per_second": {"r²SCAN+rVV10": 8.3, "HSE06-D3(BJ)": 8.3, "rev-vdW-DF2": 8.8, "RPBE": null, "ωB97M-V": 7.8}, "spread_in_decades": 1.0}]}, {"of": "Backwards from the path's end over saddle 1.", "rates": [{"celsius": 100, "log10_per_second": {"r²SCAN+rVV10": -3.3, "HSE06-D3(BJ)": -3.8, "rev-vdW-DF2": -1.7, "RPBE": -1.8, "ωB97M-V": -3.2}, "spread_in_decades": 2.1}, {"celsius": 200, "log10_per_second": {"r²SCAN+rVV10": 0.0, "HSE06-D3(BJ)": -0.4, "rev-vdW-DF2": 1.3, "RPBE": 1.2, "ωB97M-V": 0.1}, "spread_in_decades": 1.7}, {"celsius": 300, "log10_per_second": {"r²SCAN+rVV10": 2.2, "HSE06-D3(BJ)": 1.9, "rev-vdW-DF2": 3.2, "RPBE": 3.1, "ωB97M-V": 2.2}, "spread_in_decades": 1.3}, {"celsius": 400, "log10_per_second": {"r²SCAN+rVV10": 3.7, "HSE06-D3(BJ)": 3.4, "rev-vdW-DF2": 4.6, "RPBE": 4.5, "ωB97M-V": 3.7}, "spread_in_decades": 1.2}]}]}, "notes": ["Where two minima follow each other on the path, the saddle between them wasn't located. They can differ in conformation or in bonding.", "In the potential, 6 of the 12 paths that were found reached the product with no saddle.", "The first search's path had its top at +0.17 eV from the reactants apart in r²SCAN+rVV10, and a saddle at which none of the step's bonds was clearly changing. So the search was repeated from another seed. This record gives the second path. The first's last energy is -0.23 eV."], "states": {"about": "All of these are r²SCAN+rVV10's, unless a key names another method. An atom's number is its place in the cell, and a bonded neighbour is any atom within about 1.3 times the sum of the covalent radii, which at a saddle can be a mere contact. Energies count from the surface before the step, with any arriving gas far away. An imaginary wavenumber is from DFT's curvature along a direction that the optimiser's model gave, so its size is a lower limit. Stiff vibrations are the harmonic ones above 1300 cm⁻¹, of the atoms around the reacting bonds alone. A slab's gap and edges are those of the whole thin slab at its k-points, surface states and underside included, so they aren't the material's own. Where a molecule has no bound empty level, its LUMO is a state of its box. The dipole is the whole cell's, and is positive where its positive end is on top.", "in_order": [{"state": "the surface before the step", "is": "a minimum", "bonded_neighbours_Å": {"Al88": "N94 1.76, N82 1.83, N84 1.83", "N93": "Al87 1.76, Al76 1.83, Al78 1.83"}, "bader_charges_e": {"Al88": 2.43, "N93": -2.42}, "gap_eV": {"r²SCAN+rVV10": 3.15, "HSE06-D3(BJ)": 3.91}, "band_edges_from_the_vacuum_eV": {"r²SCAN+rVV10": {"highest_filled": -5.82, "lowest_empty": -2.67}, "HSE06-D3(BJ)": {"highest_filled": -6.32, "lowest_empty": -2.42}}, "dipole_e_Å": 0.0}, {"state": "the arriving gas", "is": "a molecule of SiC₆H₁₇N", "lengths_Å": {"Si97–N104": 1.72}, "stiff_vibrations_per_cm": [1373, 1407, 2146, 2210, 2216, 3000, 3028], "bonded_neighbours_Å": {"Si97": "H99 1.48, H100 1.48, H98 1.49, N104 1.72", "N104": "C102 1.47, C105 1.47, Si97 1.72"}, "bader_charges_e": {"Si97": 2.9, "N104": -1.54}, "homo_lumo_gap_eV": {"r²SCAN+rVV10": 4.97, "HSE06-D3(BJ)": 5.33}}, {"state": "the path's start", "is": "a minimum", "energy_eV": -1.64, "lengths_Å": {"Si97–N93": 3.57, "N104–Al88": 3.87, "Si97–N104": 1.79}, "stiff_vibrations_per_cm": [1359, 1399, 1430, 2070, 2214, 2349, 3003, 3046], "bonded_neighbours_Å": {"Al88": "N94 1.77, N84 1.84, N82 1.84", "N93": "Al87 1.76, Al76 1.83, Al78 1.84", "Si97": "H99 1.46, H98 1.48, H100 1.51, N104 1.79", "N104": "C105 1.53, C102 1.53, Si97 1.79, Al90 2.21"}, "bader_charges_e": {"Al88": 2.45, "N93": -2.42, "Si97": 2.87, "N104": -1.57, "sum over the atoms from the gas": -0.15}, "gap_eV": {"r²SCAN+rVV10": 2.9, "HSE06-D3(BJ)": 3.66}, "dipole_e_Å": 0.71, "other_bonds_since_the_reactants": "Al90–N104 formed"}, {"state": "saddle 1", "is": "a saddle", "energy_eV": -1.09, "lengths_Å": {"Si97–N93": 2.5, "N104–Al88": 3.54, "Si97–N104": 1.88}, "angles_deg": {"N104–Si97–N93": 131, "Si97–N104–Al88": 61}, "imaginary_wavenumber_per_cm": 139, "stiff_vibrations_per_cm": [1327, 1383, 1437, 1974, 2162, 2287, 3030, 3062], "bonded_neighbours_Å": {"Al88": "N94 1.78, N84 1.85, N82 1.85, H100 1.78", "N93": "Al87 1.81, Al78 1.89, Al76 1.90", "Si97": "H99 1.46, H98 1.49, H100 1.55, N104 1.88, Al78 3.02", "N104": "C105 1.52, C102 1.53, Si97 1.88, Al90 2.23"}, "bader_charges_e": {"Al88": 2.46, "N93": -2.35, "Si97": 2.8, "N104": -1.52, "sum over the atoms from the gas": -0.24}, "gap_eV": {"r²SCAN+rVV10": 2.85, "HSE06-D3(BJ)": 3.62}, "dipole_e_Å": 0.44, "other_bonds_since_the_reactants": "Al78–Si97, Al88–H100 and Al90–N104 formed"}, {"state": "intermediate 1", "is": "a minimum", "energy_eV": -1.4, "lengths_Å": {"Si97–N93": 1.89, "N104–Al88": 3.37, "Si97–N104": 2.02}, "other_bonds_since_the_reactants": "Al88–H100 and Al90–N104 formed"}, {"state": "saddle 2", "is": "a saddle", "energy_eV": -1.28, "lengths_Å": {"Si97–N93": 1.82, "N104–Al88": 3.49, "Si97–N104": 2.53}, "angles_deg": {"N104–Si97–N93": 127, "Si97–N104–Al88": 59}, "imaginary_wavenumber_per_cm": 134, "stiff_vibrations_per_cm": [1357, 1422, 1873, 2142, 2189, 2966, 3135], "bonded_neighbours_Å": {"Al88": "H100 1.73, N94 1.78, N84 1.86, N82 1.87", "N93": "Si97 1.82, Al87 1.86, Al78 1.98, Al76 1.98", "Si97": "H99 1.48, H98 1.50, H100 1.58, N93 1.82", "N104": "C105 1.50, C102 1.51, Al90 2.05"}, "bader_charges_e": {"Al88": 2.46, "N93": -2.46, "Si97": 2.78, "N104": -1.3, "sum over the atoms from the gas": -0.15}, "gap_eV": {"r²SCAN+rVV10": 2.57, "HSE06-D3(BJ)": 3.34}, "dipole_e_Å": 0.17, "other_bonds_since_the_reactants": "Al88–H100 and Al90–N104 formed"}, {"state": "intermediate 2", "is": "a minimum", "energy_eV": -2.15, "lengths_Å": {"Si97–N93": 1.73, "N104–Al88": 3.99, "Si97–N104": 4.02}, "other_bonds_since_the_reactants": "Al85–C106, Al88–H100 and Al90–N104 formed"}, {"state": "intermediate 3", "is": "a minimum", "energy_eV": -2.25, "lengths_Å": {"Si97–N93": 1.72, "N104–Al88": 3.87, "Si97–N104": 4.36}, "other_bonds_since_the_reactants": "Al85–C106, Al87–H98 and Al90–N104 formed"}, {"state": "saddle 3", "is": "a saddle", "energy_eV": -1.87, "lengths_Å": {"Si97–N93": 1.72, "N104–Al88": 2.77, "Si97–N104": 4.1}, "angles_deg": {"N104–Si97–N93": 81, "Si97–N104–Al88": 70}, "imaginary_wavenumber_per_cm": 50, "stiff_vibrations_per_cm": [1316, 1397, 1442, 1752, 2257, 2320, 3027, 3096], "bonded_neighbours_Å": {"Al88": "N94 1.79, N84 1.84, N82 1.91", "N93": "Si97 1.72, Al87 1.93, Al76 1.94, Al78 1.95", "Si97": "H99 1.47, H100 1.48, H98 1.58, N93 1.72, Al87 2.51", "N104": "C105 1.48, C102 1.49, Al90 1.94"}, "bader_charges_e": {"Al88": 2.41, "N93": -2.48, "Si97": 2.88, "N104": -1.42, "sum over the atoms from the gas": -0.09}, "gap_eV": {"r²SCAN+rVV10": 2.43, "HSE06-D3(BJ)": 3.19}, "dipole_e_Å": 0.19, "other_bonds_since_the_reactants": "Al87–H98 and Al90–N104 formed"}, {"state": "the path's end", "is": "a minimum", "energy_eV": -2.25, "lengths_Å": {"Si97–N93": 1.66, "N104–Al88": 2.06, "Si97–N104": 4.18}, "stiff_vibrations_per_cm": [1363, 1386, 1425, 1767, 2221, 2232, 3039, 3087], "bonded_neighbours_Å": {"Al88": "N84 1.88, N94 1.91, N82 1.98, N104 2.06", "N93": "Si97 1.66, Al76 1.86, Al78 1.88", "Si97": "H100 1.48, H99 1.48, H98 1.62, N93 1.66, Al87 2.73", "N104": "C105 1.49, C102 1.50, Al88 2.06, Al90 2.17"}, "bader_charges_e": {"Al88": 2.47, "N93": -2.39, "Si97": 2.89, "N104": -1.47, "sum over the atoms from the gas": -0.18}, "gap_eV": {"r²SCAN+rVV10": 2.96, "HSE06-D3(BJ)": 3.72}, "dipole_e_Å": 0.34, "other_bonds_since_the_reactants": "Al87–N94, Al87–Si97, Al87–H98 and Al90–N104 formed, and Al87–N93 parted"}]}, "structures": {"about": "Positions in Å of the reacting groups and the atoms that hold them, with the vacuum along +z. The slab is periodic in its plane, so two bonded atoms may be printed a cell apart. The minima and saddles are r²SCAN+rVV10's.", "the path's start": "Al76 2.74 1.45 14.09; Al78 5.48 2.92 14.08; N82 1.86 3.13 14.02; N84 4.61 4.60 14.06; Al87 5.21 0.11 14.62; Al88 2.89 4.51 14.70; Al90 5.61 5.96 14.89; N93 4.40 1.66 14.86; N94 2.05 6.06 14.85; Si97 4.78 4.11 17.42; H98 4.41 4.06 18.85; H99 5.49 2.91 16.98; H100 3.47 4.23 16.68; C101 5.77 6.97 19.21; C102 5.27 6.81 17.78; C103 3.75 6.87 17.78; N104 5.78 5.56 17.06; C105 7.25 5.23 17.28; C106 8.17 6.45 17.14; C107 7.59 4.45 18.55; H108 5.46 6.13 19.84; H109 6.85 7.08 19.28; H110 5.32 7.87 19.62; H111 5.62 7.65 17.17; H112 3.32 6.20 18.53; H113 3.30 6.68 16.81; H114 3.46 7.89 18.07; H115 7.47 4.53 16.46; H116 8.60 6.77 18.10; H117 7.65 7.34 16.76; H118 9.03 6.15 16.52; H119 7.04 3.51 18.62; H120 8.65 4.18 18.48; H121 7.45 5.02 19.47", "saddle 1": "Al76 2.73 1.46 14.12; Al78 5.50 2.94 13.98; N82 1.85 3.13 14.01; N84 4.60 4.59 13.98; Al87 5.21 0.15 14.67; Al88 2.90 4.48 14.71; Al90 5.58 5.88 14.94; N93 4.41 1.74 14.97; N94 2.05 6.04 14.82; Si97 4.76 3.29 16.90; H98 4.06 2.96 18.17; H99 5.96 2.46 16.91; H100 3.45 3.80 16.26; C101 5.20 5.73 19.42; C102 4.87 5.97 17.95; C103 3.36 6.03 17.80; N104 5.55 5.00 16.99; C105 7.04 4.89 17.29; C106 7.72 6.26 17.36; C107 7.48 4.01 18.47; H108 4.89 4.73 19.74; H109 6.24 5.86 19.67; H110 4.63 6.45 20.01; H111 5.25 6.96 17.66; H112 2.89 5.11 18.18; H113 3.02 6.22 16.79; H114 3.00 6.85 18.42; H115 7.42 4.37 16.40; H116 7.71 6.69 18.37; H117 7.24 7.02 16.73; H118 8.77 6.14 17.07; H119 6.69 3.35 18.83; H120 8.31 3.38 18.15; H121 7.83 4.60 19.33", "saddle 2": "Al76 2.69 1.46 14.10; Al78 5.53 2.98 13.94; N82 1.85 3.12 14.01; N84 4.59 4.59 13.97; Al87 5.24 0.11 14.68; Al88 2.90 4.48 14.74; Al90 5.57 5.84 15.03; N93 4.42 1.75 15.01; N94 2.05 6.04 14.81; Si97 4.57 2.67 16.57; H98 3.68 2.17 17.66; H99 5.92 2.23 17.01; H100 3.46 3.74 16.21; C101 5.18 5.23 19.38; C102 4.93 5.74 17.96; C103 3.42 5.86 17.78; N104 5.62 4.95 16.88; C105 7.09 4.85 17.19; C106 7.75 6.21 17.44; C107 7.56 3.84 18.26; H108 4.85 4.19 19.48; H109 6.21 5.29 19.70; H110 4.58 5.83 20.07; H111 5.32 6.77 17.90; H112 2.92 4.91 18.00; H113 3.12 6.20 16.80; H114 3.05 6.59 18.51; H115 7.51 4.45 16.27; H116 7.63 6.57 18.46; H117 7.32 7.02 16.82; H118 8.82 6.12 17.24; H119 6.76 3.21 18.63; H120 8.32 3.18 17.83; H121 8.02 4.34 19.12", "saddle 3": "Al76 2.71 1.45 14.07; Al78 5.52 2.96 14.04; N82 1.92 3.17 14.11; N84 4.59 4.58 13.97; Al87 5.31 -0.11 14.68; Al88 2.96 4.60 14.82; Al90 5.49 5.94 15.00; N93 4.44 1.60 14.93; N94 2.02 6.12 14.81; Si97 4.53 1.27 16.62; H98 5.03 -0.23 16.54; H99 5.65 1.84 17.37; H100 3.27 1.21 17.40; C101 4.84 7.39 18.28; C102 4.03 6.39 17.46; C103 2.85 5.84 18.27; N104 4.82 5.36 16.72; C105 5.77 4.54 17.51; C106 7.13 5.22 17.77; C107 5.24 3.98 18.83; H108 5.27 6.96 19.19; H109 5.63 7.83 17.68; H110 4.17 8.20 18.60; H111 3.58 6.97 16.66; H112 3.13 5.41 19.23; H113 2.31 5.08 17.70; H114 2.15 6.65 18.46; H115 6.03 3.71 16.86; H116 7.07 6.06 18.46; H117 7.58 5.57 16.84; H118 7.83 4.49 18.19; H119 4.27 3.49 18.70; H120 5.95 3.24 19.22; H121 5.13 4.75 19.59", "the path's end": "Al76 2.74 1.50 14.12; Al78 5.47 2.94 14.05; N82 1.91 3.25 14.14; N84 4.55 4.60 13.95; Al87 5.68 -0.80 14.80; Al88 2.97 4.71 14.96; Al90 5.46 5.91 14.94; N93 4.38 1.72 14.98; N94 1.93 6.29 14.73; Si97 4.71 1.12 16.48; H98 5.29 -0.38 16.41; H99 5.89 1.61 17.23; H100 3.60 0.79 17.40; C101 4.48 7.10 18.31; C102 3.54 6.38 17.34; C103 2.21 6.04 18.02; N104 4.15 5.27 16.54; C105 4.89 4.25 17.33; C106 6.30 4.65 17.77; C107 4.14 3.65 18.51; H108 4.70 6.51 19.20; H109 5.41 7.38 17.81; H110 3.99 8.02 18.64; H111 3.32 7.13 16.58; H112 2.33 5.46 18.93; H113 1.55 5.50 17.34; H114 1.70 6.97 18.28; H115 5.07 3.45 16.60; H116 6.31 5.31 18.64; H117 6.86 5.14 16.96; H118 6.87 3.75 18.01; H119 3.14 3.31 18.23; H120 4.69 2.79 18.91; H121 4.05 4.36 19.33"}, "notes_on_the_results": {"doubts": ["Off the path, the search met a minimum at -3.58 eV in r²SCAN+rVV10, in which bonds have already changed (Al88–H99 formed, and Si97–H99 parted). So there may be an easier way, and no value counts from it.", "Another proposed path, which might be lower, came to nothing in DFT. It reacted in another way first.", "One of the potential's lowest adsorbed complexes reacted as DFT relaxed it, by this step or another, so there may be a way with no barrier, or a deeper well before the saddle."]}, "run_times": ["search for the step's paths with the learned potential PET-MAD and D3(BJ), 2 runs (121 atoms): 7,876 to 8,388 s each on 16 vCPUs (AMD EPYC, Intel Xeon).", "first guesses at the step's saddles with the learned potential PET-MAD and D3(BJ), 2 runs (121 atoms): 326 to 420 s each on 16 vCPUs (AMD EPYC, Intel Xeon).", "searches for saddles and their ends with a learned potential, and not DFT, 6 runs (121 atoms): 16 to 508 s each on one shared H100.", "turning groups about their bonds, with no energies, 2 runs: 2 to 3 s each on 4 vCPUs (AMD EPYC, Intel Xeon).", "relaxations with a learned potential, and not DFT, 3 runs (121 atoms): 24 to 94 s each on one shared H100.", "checks of the proposed structures with the learned potential PET-MAD and D3(BJ), 3 runs (121 atoms): 20 to 872 s each on 8 vCPUs (AMD EPYC, Intel Xeon).", "r²SCAN+rVV10 relaxation in our DFT code, with the learned potential PET-MAD choosing the steps, 13 runs (96 to 121 atoms): 27 to 216 s each on 16 vCPUs (AMD EPYC, Intel Xeon).", "r²SCAN+rVV10 single point in our DFT code, with a search for lower electronic states, 26 runs (96 to 121 atoms): 29 to 102 s each on 16 vCPUs (AMD EPYC, AMD EPYC 9755, Intel Xeon, Intel Xeon 6975P-C).", "r²SCAN+rVV10 relaxation of a molecule in our DFT code, with the learned potential PET-MAD choosing the steps (25 atoms): 37 s on 8 vCPUs (AMD EPYC).", "r²SCAN+rVV10 single point of a molecule in our DFT code, with a search for lower electronic states (25 atoms): 50 s on 8 vCPUs (AMD EPYC).", "r²SCAN+rVV10 search for saddles and their ends in our DFT code, with the learned potential PET-MAD choosing the steps, 2 runs (121 atoms): 1,113 to 1,155 s each on 16 vCPUs (AMD EPYC).", "search for the lowest product with the learned potential PET-MAD and D3(BJ) (121 atoms): 644 s on 16 vCPUs (Intel Xeon).", "rev-vdW-DF2 single point in our DFT code, with a search for lower electronic states, 3 runs (96 to 121 atoms): 23 to 37 s each on 16 vCPUs (AMD EPYC, Intel Xeon 6975P-C).", "RPBE single point in our DFT code, with a search for lower electronic states, 3 runs (96 to 121 atoms): 16 to 24 s each on 16 vCPUs (AMD EPYC, AMD EPYC 9755).", "HSE06-D3(BJ) single point in our DFT code, with a search for lower electronic states, 2 runs (121 atoms): 11 to 13 s each on one H100.", "ωB97M-V single point in our DFT code, with a search for lower electronic states, 2 runs (121 atoms): 18 to 25 s each on one H100.", "rev-vdW-DF2 single point of a molecule in our DFT code, with a search for lower electronic states (25 atoms): 27 s on 8 vCPUs (AMD EPYC).", "RPBE single point of a molecule in our DFT code, with a search for lower electronic states (25 atoms): 16 s on 8 vCPUs (AMD EPYC).", "HSE06-D3(BJ) single point of a molecule in our DFT code, with a search for lower electronic states (25 atoms): 13 s on one H200.", "ωB97M-V single point of a molecule in our DFT code, with a search for lower electronic states (25 atoms): 14 s on one H200.", "HSE06-D3(BJ) single point in our DFT code, with a search for lower electronic states (96 atoms): 11 s on one H200.", "ωB97M-V single point in our DFT code, with a search for lower electronic states (96 atoms): 16 s on one H200.", "rev-vdW-DF2 single points on 4 structures in our DFT code, with a search for lower electronic states (121 atoms): 162 s on 16 vCPUs (Intel Xeon 6975P-C).", "RPBE single points on 4 structures in our DFT code, with a search for lower electronic states (121 atoms): 97 s on 16 vCPUs (Intel Xeon).", "HSE06-D3(BJ) single points on 4 structures in our DFT code, with a search for lower electronic states (121 atoms): 42 s on one H100.", "ωB97M-V single points on 4 structures in our DFT code, with a search for lower electronic states (121 atoms): 72 s on one H100.", "r²SCAN+rVV10 force constants by finite differences in our DFT code, 12 runs (96 to 121 atoms): 256 to 1,002 s each on 16 vCPUs (AMD EPYC, AMD EPYC 9755, Intel Xeon, Intel Xeon 6975P-C).", "r²SCAN+rVV10 force constants by finite differences in our DFT code (25 atoms): 372 s on 8 vCPUs (AMD EPYC).", "rev-vdW-DF2 single points on 5 structures in our DFT code, with a search for lower electronic states (121 atoms): 291 s on 16 vCPUs (Intel Xeon).", "RPBE single points on 5 structures in our DFT code, with a search for lower electronic states (121 atoms): 114 s on 16 vCPUs (Intel Xeon).", "HSE06-D3(BJ) single points on 5 structures in our DFT code, with a search for lower electronic states (121 atoms): 56 s on one H100.", "ωB97M-V single points on 5 structures in our DFT code, with a search for lower electronic states (121 atoms): 91 s on one H100."]}